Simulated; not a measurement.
{"formula": "NaLaTiO4", "space_group": "P4/nmm", "property": "band gap", "method": {"name": "HSE06, without phonons or spin–orbit coupling, but for the values that name the coupling", "program": "dft"}, "notes": ["HSE06's band edges were sought on its k-mesh, at points where the ground state's bands lie at or near their edges, and where its own levels pointed to a narrower gap. So a place that symmetry doesn't fix is usually taken from those bands, and is only rough.", "Coordinates of k are in the reciprocal axes of the conventional cell."], "structure": {"origin_choice": 2, "cell": {"a": 3.756, "c": 13.123}, "sites": [["Na", "2c", 0.25, 0.25, 0.0832], ["La", "2c", 0.25, 0.25, 0.3898], ["Ti", "2c", 0.25, 0.25, 0.777], ["O", "2c", 0.25, 0.25, 0.5709], ["O", "2c", 0.25, 0.25, 0.9094], ["O", "4f", 0.75, 0.25, 0.2593]], "relaxed_in": "r²SCAN", "starting_structure": "a calculated one from the Materials Project"}, "values": {"band_gap_eV": 4.25, "gap_type": "indirect", "valence_top_at": "near k = (0.17, 0, 0)", "conduction_bottom_at": "Γ", "least_direct_gap_eV": 4.37, "least_direct_gap_at": "Γ", "band_gap_with_spin_orbit_eV": 4.25}, "ground_state": {"method": "r²SCAN", "program": "dft", "energy_above_hull_meV_per_atom": 2, "band_gap_eV": 3.02, "magnetic_order": "none"}, "notes_on_the_results": {"notes": ["At their nearest, the two edges' k-points lie 0.29 Å⁻¹ apart.", "Spin–orbit coupling doesn't change the gap in r²SCAN on this structure, and so is taken not to change HSE06's."], "on_the_method": {"known_error": "In our tests on 35 oxides of early transition metals to which it gave over 4 eV, HSE06's gap was always wider than the measured one, mostly an edge of absorption, by 1.0 eV on average."}}, "run_times": {"this_property": ["HSE06 single point with band energies (14 atoms, 36 k-points, bands at 4 k-points): 17 s on 16 vCPUs (AMD EPYC).", "r²SCAN+SOC single point with band energies (14 atoms, 50 k-points, with a search for the band edges over many further k-points): 12 s on 16 vCPUs (AMD EPYC).", "Together these used 7.7 vCPU-minutes.", "Of these, the runs added for a study of the band edges with spin–orbit coupling (methods run: r²SCAN+SOC) used 3.2 vCPU-minutes.", "A calculation may also rest on runs that weren't added for it."]}}